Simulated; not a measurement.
{"formula": "C10H22Cl4Cu2N2", "space_group": "P2_1/c", "property": "orbital make-up of the electronic states", "method": {"name": "r²SCAN+rVV10, with Löwdin's projections of the states", "program": "our DFT code", "known_error": "In our tests on 61 crystals, our DFT code and VASP agreed within 0.05 eV on a centre and 1 point on a share nine times in ten, but another choice of orbitals often changes a share by 10 to 60% of itself, and typically moves a centre by 0.1 eV, or by 0.3 for an early metal's d and 0.7 for a metal's p."}, "notes": ["Our DFT code projects the states on free atoms' orbitals, made orthogonal by Löwdin's method, and our own script averages over energy, so counts and shares are approximate.", "A shell's centre is the mean energy of the middle 80% of its filled states, over all its element's atoms, and its marks are the means around their 10% and 90% points. Its count includes its share of the bonds, so a formally empty shell has one too.", "Energies are from the valence-band top, and states are counted down to −12 eV. A shell may have gaps between its marks, so its centre is a mean and needn't be a level. Weight in a distant band can pull a mark far out, and the centre too.", "The shares of the highest filled and the lowest empty state are means over any states that are degenerate with them. Those within 0.3 eV can differ, since a flatter band nearby can outweigh that state.", "The remaining notes are on the crystal's structure and ground state.", "r²SCAN binds monovalent Cu in halides too weakly against divalent Cu and the metal, by 0.3 to 0.5 eV for each Cu atom in our tests against measurement. So it makes the real CuCl, CuBr and CuI unstable, and halides with less Cu too stable.", "r²SCAN+rVV10 puts Cu's and Ag's filled d levels too high, so such a compound's gap is typically 0.6 to 1.1 eV too narrow, and can close."], "caution": "Some of these results are doubtful; see the notes after them.", "structure": {"cell": {"a": 8.453, "b": 15.594, "c": 5.835, "beta": 99.29}, "sites": [["N", "4e", 0.1655, 0.1334, 0.2425], ["H", "4e", 0.0245, 0.024, 0.254], ["H", "4e", 0.093, 0.1591, 0.0999], ["H", "4e", 0.1256, 0.1564, 0.3899], ["H", "4e", 0.1682, 0.0175, 0.0641], ["H", "4e", 0.2394, 0.0131, 0.5956], ["H", "4e", 0.249, 0.573, 0.9037], ["H", "4e", 0.3328, 0.2324, 0.2552], ["H", "4e", 0.3619, 0.146, 0.0688], ["H", "4e", 0.4219, 0.1394, 0.6011], ["H", "4e", 0.4322, 0.6446, 0.0819], ["H", "4e", 0.4648, 0.0045, 0.2361], ["Cu", "4e", 0.1879, 0.7334, 0.7388], ["C", "4e", 0.1481, 0.0382, 0.2359], ["C", "4e", 0.2668, 0.504, 0.9239], ["C", "4e", 0.3331, 0.1628, 0.2392], ["C", "4e", 0.4389, 0.0226, 0.4089], ["C", "4e", 0.4486, 0.1202, 0.4304], ["Cl", "4e", 0.0473, 0.168, 0.7154], ["Cl", "4e", 0.2851, 0.6588, 0.4607]], "relaxed_in": "r²SCAN+rVV10", "starting_structure": "a measured one from the Crystallography Open Database"}, "values": {"filled_shells": {"N 2p": {"electrons_per_atom": 3.1, "centre_eV": -8.78, "lower_mark_eV": -11.1, "upper_mark_eV": -4.9}, "H 1s": {"electrons_per_atom": 0.6, "centre_eV": -6.54, "lower_mark_eV": -10.3, "upper_mark_eV": -4.0}, "Cu 3d": {"electrons_per_atom": 9.8, "centre_eV": -0.94, "lower_mark_eV": -2.9, "upper_mark_eV": -0.2}, "C 2p": {"electrons_per_atom": 2.8, "centre_eV": -6.28, "lower_mark_eV": -9.5, "upper_mark_eV": -3.7}, "Cl 3p": {"electrons_per_atom": 5.6, "centre_eV": -3.87, "lower_mark_eV": -5.2, "upper_mark_eV": -1.9}}, "shares_within_0.3_eV_of_the_valence_band_top_percent": {"Cu 3d": 76, "Cl 3p": 21, "the rest": 3}, "shares_within_0.3_eV_of_the_conduction_band_bottom_percent": {"H 1s": 19, "Cl 3p": 10, "C 2p": 7, "Cu 3d": 4, "the rest": 60}, "shares_of_the_highest_filled_state_percent": {"Cu 3d": 70, "Cl 3p": 25, "the rest": 3}, "shares_of_the_lowest_empty_state_percent": {"H 1s": 16, "Cl 3p": 11, "C 2p": 8, "Cu 3d": 5, "N 2p": 1, "the rest": 59}}, "ground_state": {"method": "r²SCAN+rVV10", "program": "our DFT code", "energy_above_hull_meV_per_atom": 69, "magnetic_order": "none"}, "notes_on_the_results": {"notes": ["What a shell has below the lowest energy that is counted, as in the 2s bands of N, O and F, is left out, so its count can be short. That limit may run through a band here, so the marks and centres of N 2p and H 1s may depend on it.", "The rest of the states lies in shells that aren't named, such as most elements' outer s, or in no orbital, as between the atoms. At the conduction-band bottom it is so large that the named shells are a poor description. Most metals' empty p shells aren't projected on, so their neighbours' counts and shares take in part of that weight."]}, "run_times": {"this_property": ["Our DFT code, r²SCAN+rVV10 single point with density of states (80 atoms, 45 k-points, 280-point k-mesh for the density of states): 2.8 min on 16 vCPUs (AMD EPYC)."]}}